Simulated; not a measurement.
{"series": "Exchange of hydroxide, oxide or water for H₄SiO₄, to give Ti(IV) with 1 × silicate, at a net charge of q", "what_changes": "the net charge q, by protons", "about": "These values are gathered from the members' own records, and the series may have further members that aren't given here. A pair of members is compared in the methods that have both. The methods disagree on it if two put it in opposite orders, each by more than any stated margin, and it's otherwise too close to tell if one is within that margin. Signs are counted likewise. A percentage is null where the mean size is within the margin. Agreement between methods doesn't show that they're right.", "quantities": [{"quantity": "log₁₀ K of exchange, with 12 outer waters", "methods_and_checks": ["Single points in def2-TZVPD and SMD water, with any CCSD(T) in a local approximation (DLPNO) and near its basis limit, on B3LYP-D4's structures and vibrations of the lowest forms that a learned potential proposed, at 25 °C. Any CCSD(T) has ωB97M-V's outer waters. All methods share their arrangements, which scatter by about 6 kJ/mol a solute, so small differences between members may be chance. We found too few measured constants of this sort to check it. As a rough guide, this is the check of our binding constants. Against 553 binding constants that were measured, or follow from measured constants, ωB97M-V's values with 12 outer waters were 2.5 powers of ten off on average (50% of their mean size), with a mean error of +1.8.", "The local approximation can err more for a metal's oxo ions than for other species. On seven such reactions it was within 0.04 eV of canonical CCSD(T) for four, and off by 1.0, 2.2 and 2.3 powers of ten for the rest, the last being for HMnO₄'s pKa with no outer waters, which it puts at −2.0 against the canonical −4.3 (about 50% off)."], "members": [{"member": "q = +2", "note": "[TiO(H₂O)₅]²⁺ + H₄SiO₄ ⇌ [Ti(H₃SiO₄)(OH)(H₂O)₄]²⁺ + H₂O.", "ωB97M-V": 2.6, "PBE0-D3(BJ)": 2.7, "r²SCAN-D4": 3.4}, {"member": "q = 0", "note": "[Ti(OH)₄(H₂O)₂] + H₄SiO₄ ⇌ [Ti(H₃SiO₄)(OH)₃(H₂O)₂] + H₂O.", "ωB97M-V": 2.9, "PBE0-D3(BJ)": 2.6, "r²SCAN-D4": 2.1, "CCSD(T)": 3.3}, {"member": "q = −2", "note": "[TiO(OH)₄]²⁻ + H₄SiO₄ ⇌ [Ti(H₃SiO₄)(OH)₅]²⁻.", "ωB97M-V": 3.8, "PBE0-D3(BJ)": 3.2, "r²SCAN-D4": 3.7}]}, {"quantity": "log₁₀ K of exchange, with no outer waters", "methods_and_checks": ["Single points in def2-TZVPD and SMD water, with any CCSD(T) in a local approximation (DLPNO) and near its basis limit, on B3LYP-D4's structures and vibrations of the lowest forms that a learned potential proposed, at 25 °C. Each species' form was chosen by ωB97M-V, allowing for outer waters, and so needn't be its lowest without them, or in another method. We found too few measured constants of this sort to check it. As a rough guide, this is the check of our binding constants. Against 553 binding constants that were measured, or follow from measured constants, ωB97M-V's values with no outer waters were 9.3 powers of ten off on average (185% of their mean size), with a mean error of +9.3.", "The local approximation can err more for a metal's oxo ions than for other species. On seven such reactions it was within 0.04 eV of canonical CCSD(T) for four, and off by 1.0, 2.2 and 2.3 powers of ten for the rest, the last being for HMnO₄'s pKa with no outer waters, which it puts at −2.0 against the canonical −4.3 (about 50% off)."], "members": [{"member": "q = +2", "note": "[TiO(H₂O)₅]²⁺ + H₄SiO₄ ⇌ [Ti(H₃SiO₄)(OH)(H₂O)₄]²⁺ + H₂O.", "PBE0-D3(BJ)": 1.0, "r²SCAN-D4": 1.9, "LC-ωPBE-D3(BJ)": -1.0}, {"member": "q = 0", "note": "[Ti(OH)₄(H₂O)₂] + H₄SiO₄ ⇌ [Ti(H₃SiO₄)(OH)₃(H₂O)₂] + H₂O.", "ωB97M-V": 3.7, "PBE0-D3(BJ)": 4.2, "r²SCAN-D4": 4.0, "LC-ωPBE-D3(BJ)": 4.0, "CCSD(T)": 4.0}, {"member": "q = −2", "note": "[TiO(OH)₄]²⁻ + H₄SiO₄ ⇌ [Ti(H₃SiO₄)(OH)₅]²⁻.", "ωB97M-V": 3.5, "PBE0-D3(BJ)": 3.6, "r²SCAN-D4": 5.2, "LC-ωPBE-D3(BJ)": 2.4}]}, {"quantity": "the product's shortest bond from the centre to that ligand, in Å", "methods_and_checks": ["B3LYP-D4 in C-PCM water, with no outer waters. Each species' form was chosen by ωB97M-V, allowing for outer waters, and so needn't be its lowest without them, or in another method."], "members": [{"member": "q = +2", "note": "In [Ti(H₃SiO₄)(OH)(H₂O)₄]²⁺.", "B3LYP-D4": 1.79}, {"member": "q = 0", "note": "In [Ti(H₃SiO₄)(OH)₃(H₂O)₂].", "B3LYP-D4": 1.885}, {"member": "q = −2", "note": "In [Ti(H₃SiO₄)(OH)₅]²⁻.", "B3LYP-D4": 1.979}]}]}